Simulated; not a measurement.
{"formula": "La3NiSn3Ge2", "space_group": "P-62m", "property": "plasma frequency and Fermi velocity", "method": {"name": "r²SCAN", "program": "The DFT code and BoltzTraP2 26.3.1", "known_error": "In our tests on 28 metals, its plasma frequencies missed the measured ones by 13% in the median and were mostly too high, most of all in the magnets Fe and FeSn, at 1.7 and 2.6 times the measured."}, "notes": ["BoltzTraP2 interpolated the bands from 528 irreducible k-points. The sums over the Fermi surface are at 300 K, without spin–orbit coupling. The plasma frequency is Drude's, unscreened. All electrons are taken to have one mean free path λ, which isn't calculated. Correlations that make electrons heavier are left out."], "values": {"plasma_frequency_eV": 2.95, "rms_fermi_velocity_1e5_m_per_s": 4.04, "resistivity_times_mean_free_path_1e-16_ohm_m2": 24.9, "lowest_plasma_frequency_eV": 1.91, "highest_plasma_frequency_eV": 3.35, "resistivity_times_mean_free_path_along_best_axis_1e-16_ohm_m2": 20.0, "resistivity_times_mean_free_path_along_worst_axis_1e-16_ohm_m2": 49.6}, "structure": {"cell": {"a": 7.681, "c": 4.373}, "sites": [["La", "3f", 0.395, 0, 0], ["Ni", "1a", 0, 0, 0], ["Sn", "3g", 0.7663, 0, 0.5], ["Ge", "2d", "1/3", "2/3", 0.5]], "relaxed_in": "r²SCAN", "starting_structure": "a calculated one from the Alexandria database"}, "ground_state": {"method": "r²SCAN", "program": "dft", "energy_above_hull_meV_per_atom": 122, "magnetic_order": "none"}, "notes_on_the_results": {"notes": ["The plasma frequency is 3.35 eV in the ab plane and 1.91 along c, with a root mean square of 2.95. On their own k-mesh, these sums have 0.51 states per eV and atom at the Fermi level.", "The resistivity times λ is 20.0 × 10⁻¹⁶ Ω m² in the ab plane and 49.6 along c, with a harmonic mean of 24.9."]}, "run_times": {"this_property": ["r²SCAN single point with band energies, 2 runs (9 atoms, 225 k-points): 30 s (bands at 42 k-points) and 45 s (bands at 96 k-points) on 4 vCPUs (Intel Xeon).", "r²SCAN single point with band energies, 5 runs (9 atoms, 225 k-points): from 16 s to 53 s (both of those: bands at 320 k-points) on 16 vCPUs, summing to 2.4 min.", "BoltzTraP2, band interpolation and Boltzmann transport, 4 runs (9 atoms, 5 bands): from 3 s (209 irreducible k-points) to 6 s (528 irreducible k-points) on 4 vCPUs (AMD EPYC), summing to 17 s.", "Together these used 44 vCPU-minutes."]}}